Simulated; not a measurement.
{"formula": "Ba2PdAu3Al4", "space_group": "P-4m2", "property": "relaxed structure and formation energy", "method": {"name": "r²SCAN", "program": "our DFT code", "known_error": "On alloys and other crystals with few anions or none in our tests, it missed measured formation enthalpies by 0.05 eV per atom and volumes by 1.5% on average. Its competing phases and elements may have used any of our builds. Put on one zero, their energies agreed within 0.13 meV per atom in nine of ten, but about one magnetic run in fifty ended in another state."}, "notes": ["A learned potential took the relaxation's first steps, and DFT finished it. No distortion of lower symmetry was looked for, except any that an order of spins or orbitals brings, so the crystal may be unstable against one.", "The values with spin–orbit coupling rest on a further run, with no atom moved. All the others leave it out. In our tests on six compounds, our DFT code and VASP differed by 0.01 eV per atom on average in the coupling's effect on the formation energy.", "The hull is built from a list of measured and predicted phases of these elements, in the same method. Most of those were relaxed by a learned potential and then loosely by DFT, which in a few left the potential's cell as it was.", "In our tests the cohesive energies of 22 transition metals missed by 0.4 eV per atom on average, and a compound carries its elements' errors in proportion.", "The states at the Fermi level are averaged over about 0.1 eV.", "A label such as Au1 counts that element's sites, in the structure's order.", "The formation energy is relative to bcc Ba, fcc Pd (ferromagnetic in r²SCAN, unlike the real metal; the moments lower that metal by about 10 meV per Pd atom), fcc Au and fcc Al.", "Our list of phases has no other structure of this formula, so none was compared."], "values": {"formation_energy_eV_per_atom": -0.663, "energy_above_hull_meV_per_atom": 77, "cohesive_energy_eV_per_atom": 3.94, "band_gap_eV": 0.0, "states_at_fermi_level_per_eV_per_atom": 0.55, "unenhanced_sommerfeld_coefficient_mJ_per_K2_per_mol_of_atoms": 1.3, "density_g_per_cm3": 8.02, "volume_Å3_per_atom": 22.37, "magnetic_order": "none", "formation_energy_with_spin_orbit_eV_per_atom": -0.685, "band_gap_with_spin_orbit_eV": 0.0, "states_at_fermi_level_with_spin_orbit_per_eV_per_atom": 0.54, "dimensions_of_bonding": 3, "is_polar": false, "nearest_neighbours_Å": {"Au–Al": 2.59, "Pd–Al": 2.59, "Ba–Pd": 3.47}, "neighbours": {"Ba": "2 Pd at 3.47 Å, 6 Au (2 at 3.47 and 4 at 3.52 Å) and 9 Al (4 at 3.53, 4 at 3.55 and 1 at 3.79 Å)", "Pd": "4 Al at 2.59 Å, 4 Au at 3.26 Å and 4 Ba at 3.47 Å", "Au1": "4 Al at 2.59 Å, 4 Pd at 3.26 Å and 4 Ba at 3.47 Å", "Au2": "5 Al (4 at 2.66 and 1 at 2.74 Å) and 4 Ba at 3.52 Å", "Al1 and Al2": "4 Au at 2.66 Å, 4 Al at 3.26 Å and 4 Ba at 3.53 Å", "Al3": "2 Pd at 2.59 Å, 3 Au (2 at 2.59 and 1 at 2.74 Å) and 5 Ba (4 at 3.55 and 1 at 3.79 Å)"}, "lowest_mixture_of_other_formulas": [{"formula": "BaAu2Al2", "space_group": "C2/c", "share_of_atoms": 0.5, "formation_energy_eV_per_atom": -0.689, "structure_is_by_analogy": true}, {"formula": "BaAuAl", "space_group": "P2_13", "share_of_atoms": 0.3, "formation_energy_eV_per_atom": -0.702, "structure_is_from": "OQMD"}, {"formula": "PdAl", "space_group": "P2_13", "share_of_atoms": 0.2, "formation_energy_eV_per_atom": -0.926, "structure_is_from": "the Materials Project"}], "energy_above_that_mixture_meV_per_atom": 77}, "structure": {"cell": {"a": 4.607, "c": 10.538}, "sites": [["Ba", "2g", 0, 0.5, 0.2467], ["Pd", "1a", 0, 0, 0], ["Au", "1b", 0.5, 0.5, 0], ["Au", "2g", 0, 0.5, 0.6267], ["Al", "1c", 0.5, 0.5, 0.5], ["Al", "1d", 0, 0, 0.5], ["Al", "2g", 0, 0.5, 0.8872]], "relaxed_in": "r²SCAN", "before_relaxation": {"source": "a calculated one from the Alexandria database", "space_group": "P-4m2", "cell": {"a": 4.638, "c": 10.607}, "sites": [["Ba", "2g", 0, 0.5, 0.2476], ["Pd", "1a", 0, 0, 0], ["Au", "1b", 0.5, 0.5, 0], ["Au", "2g", 0, 0.5, 0.6278], ["Al", "1c", 0.5, 0.5, 0.5], ["Al", "1d", 0, 0, 0.5], ["Al", "2g", 0, 0.5, 0.8874]]}}, "notes_on_the_results": {"notes": ["No lower state came from starting with parallel spins."]}, "run_times": {"relaxation_and_ground_state": ["The learned potential PET-MAD, first guess at the structure, which DFT may not use (10 atoms): 13 s on 4 vCPUs (AMD EPYC).", "Our DFT code, r²SCAN single point, 5 runs (10 atoms): from 14 s (144 k-points, light settings) to 29 s (144 k-points, spin-polarised, light settings) on 4 vCPUs (AMD EPYC), summing to 2.0 min.", "Our DFT code, r²SCAN relaxation (10 atoms, 192 k-points, 4 steps): 9 s on 16 vCPUs (AMD EPYC).", "Our DFT code, r²SCAN single point with band energies (10 atoms, 196 k-points, bands at 121 k-points): 16 s on 16 vCPUs (AMD EPYC).", "Our DFT code, r²SCAN single point with density of states (10 atoms, 147 k-points, 1,176-point k-mesh for the density of states): 10 s on 16 vCPUs (AMD EPYC).", "Our DFT code, r²SCAN+SOC single point with density of states (10 atoms, 147 k-points, 1,176-point k-mesh for the density of states): 40 s on 16 vCPUs (AMD EPYC).", "Together these used 29 vCPU-minutes."]}}